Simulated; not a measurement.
{"formula": "RhSnF6", "space_group": "P-1", "property": "refractive index and optical absorption", "method": {"name": "r²SCAN by independent particles, moved to HSE06's gap, without excitons, local fields, phonons or spin–orbit coupling", "program": "dft", "known_error": "We have no test on magnets, and in our tests on 54 other crystals with direct gaps over 1.2 eV, it missed the refractive index measured below the gap by 3% on average."}, "notes": ["Spin–orbit coupling, which is left out, may change the gap and this spectrum.", "The onsets share the error of HSE06's gap. In our one test on a magnet of a 4d or 5d metal HSE06's gap was about 2 eV wider than the measured one, and in 44 magnetic insulators of 3d metals it missed by 0.7 eV on average.", "Coordinates of k are in the reciprocal axes of the conventional cell.", "The remaining notes are on the crystal's structure and ground state.", "The magnetic orders were compared without spin–orbit coupling, which is strong on Rh, and can change which is lowest.", "r²SCAN can choose the wrong magnetic order, or give one to a crystal that really has none."], "caution": "Some of these results are doubtful; see the notes after them.", "structure": {"cell": {"a": 5.062, "b": 5.143, "c": 5.527, "alpha": 64.28, "beta": 89.51, "gamma": 61.48}, "sites": [["Rh", "1a", 0, 0, 0], ["Sn", "1f", 0.5, 0, 0.5], ["F", "2i", 0.1121, 0.143, 0.2566], ["F", "2i", 0.2493, 0.1573, 0.7437], ["F", "2i", 0.4301, 0.4499, 0.2736]], "relaxed_in": "r²SCAN", "starting_structure": "a guess, made by putting other elements into another crystal's structure, and relaxing or resizing it with learned potentials"}, "values": {"refractive_index_at_long_wavelengths": 1.61, "electronic_permittivity": 2.58, "refractive_index_at_589_nm": 1.64, "refractive_index_at_589_nm_by_polarisation": {"at 30° from a": 1.61, "at 33° from b": 1.63, "at 57° from b": 1.69}, "birefringence_at_long_wavelengths": 0.054, "birefringence_at_589_nm": 0.079, "abbe_number": 17, "onset_of_direct_absorption_at_1_per_μm_eV": 3.07, "onset_above_band_gap_eV": 0.17, "onset_of_direct_absorption_at_10_per_μm_eV": 5.73, "direct_absorption_at_589_nm_per_μm": 0, "efficiency_of_an_ideal_solar_cell_0.5_μm_thick_by_direct_absorption_percent": 3.5}, "ground_state": {"method": "r²SCAN", "program": "dft", "energy_above_hull_meV_per_atom": 53, "magnetic_order": "ferromagnetic", "kind_of_order_is_decided_in_this_method": false}, "notes_on_the_results": {"notes": ["Every transition is moved up by 1.84 eV, which makes the least direct gap 3.07 eV, as in HSE06. The band gap in HSE06 is 2.90 eV, and without phonons nothing is absorbed between the two.", "The transition across r²SCAN's least direct gap, at a point near k = (0.51, 0.26, 0.49), is weak: its Kane energy 2|p|²/m is 0.15 eV, as a mean over polarisations. No transition at that point up to 3.0 eV higher has a mean Kane energy of 1 eV.", "Some polarisation reaches 1 per μm at 3.07 eV, and at 3.21 eV all of them do, a spread of 0.15 eV. The first polarisation lies at 49° from b and the last at 23° from a, 89° apart.", "Up to 10 eV, the mean ε₂, smoothed by 0.1 eV, has peaks of 0.73 at 3.3 eV, 0.55 at 4.1 eV, 0.55 at 5.8 eV and 2.4 at 8.8 eV.", "The mean indices, the absorption, its onsets and the efficiency are from n and k averaged over the three principal polarisations, whose permittivities are the eigenvalues of the complex tensor. The electronic permittivity is the mean of those eigenvalues in the static limit, and so needn't be the mean index squared.", "Sunlight (AM1.5G) offers 2.5 mA/cm² above the band gap of 2.90 eV, of which a film 500 nm thick on a mirror, with no reflection at its front, absorbs 1.5 by direct transitions. With only the radiative loss of a perfect absorber with that gap, a film's efficiency would be 3.5%. That is as uncertain as the absorption near the edge.", "The shift exceeds the gap that it corrects, so the strength of the absorption near the edge is uncertain. Where that absorption is strong, the index is uncertain too, even at long wavelengths. In a magnet one shift for all transitions is crude, and those within an ion's own shell, which colour many such crystals, are missing.", "The remaining notes are on the crystal's structure and ground state.", "The crystal's relaxation began in space group R-3 with 8 atoms in the primitive cell, and didn't keep that symmetry.", "The magnetic order is undecided, since the lowest states are too close to rank with confidence.", "Without a U, the gap in r²SCAN of a compound with moments on an open d shell can be several times too narrow."]}, "run_times": {"this_property": ["HSE06 single point with band energies (8 atoms, 4×4×4 k-mesh, bands at 2 k-points, spin-polarised): 23 s on 16 vCPUs (AMD EPYC).", "r²SCAN single point with independent-particle optics (8 atoms, 392 k-points, 67 bands, k·p interpolation between the k-points, spin-polarised): 39 s on 16 vCPUs (AMD EPYC).", "r²SCAN single point with independent-particle optics (8 atoms, 392 k-points, 1 k-point for the optics, 16 empty bands, spin-polarised): 40 s on 16 vCPUs (AMD EPYC).", "Together these used 27 vCPU-minutes."]}}